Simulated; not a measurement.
{"formula": "TeF4", "space_group": "P2_12_12_1", "property": "infrared spectrum", "method": {"name": "r²SCAN+rVV10, from the harmonic vibrations at Γ and the Born charges, with the response to a field in r²SCAN", "program": "dft", "known_error": "In our tests of r²SCAN on 200 measured infrared and Raman lines of 41 crystals, half of the frequencies were within 1.6% and nine in ten within 7%, soft ones worst, but no intensity was compared with a measurement."}, "notes": ["By symmetry, the optical modes are 15A, seen in Raman spectra alone; and 14B1 + 14B2 + 14B3, seen in both Raman and infrared spectra.", "Only a few kinds of bond are examined in naming a mode's motion, so it may also stretch others.", "The lines are at their harmonic, transverse frequencies. Stability away from Γ wasn't calculated. Intensities are areas, averaged over directions and for a mole of the formula as it's written. A relative one has the largest as 100, and is null where symmetry forbids the line. Brackets give the direction of the field that is absorbed. Only the main shares of the kinetic energy are given.", "The values leave out spin–orbit coupling.", "The remaining notes are on the crystal's structure and ground state.", "The gap of a halide in r²SCAN+rVV10 is typically 25 to 35% too narrow, by our tests.", "With spin–orbit coupling a gap in r²SCAN+rVV10 is usually too narrow, so it needn't be nearer the real one than the gap without."], "caution": "The crystal's structure or ground state is in some doubt; see the notes after the results.", "values": {"infrared_active_lines": 42, "strongest_line_cm-1": 167, "its_intensity_km_per_mol": 198, "total_intensity_km_per_mol": 1756, "highest_polar_longitudinal_frequency_cm-1": 680, "lines": [{"frequency_cm-1": 43, "symmetry": "A", "relative_intensity": null, "raman_active": true, "kinetic_energy": "F 50%, Te 50%"}, {"frequency_cm-1": 59, "symmetry": "B1 (∥ c)", "relative_intensity": 2, "raman_active": true, "kinetic_energy": "Te 59%, F 41%"}, {"frequency_cm-1": 61, "symmetry": "A", "relative_intensity": null, "raman_active": true, "kinetic_energy": "F 59%, Te 41%"}, {"frequency_cm-1": 65, "symmetry": "A", "relative_intensity": null, "raman_active": true, "kinetic_energy": "Te 57%, F 43%"}, {"frequency_cm-1": 69, "symmetry": "B2 (∥ b)", "relative_intensity": 2, "raman_active": true, "kinetic_energy": "F 56%, Te 44%"}, {"frequency_cm-1": 76, "symmetry": "B3 (∥ a)", "relative_intensity": 0, "raman_active": true, "kinetic_energy": "Te 62%, F 38%"}, {"frequency_cm-1": 79, "symmetry": "B1 (∥ c)", "relative_intensity": 5, "raman_active": true, "kinetic_energy": "F 64%, Te 36%"}, {"frequency_cm-1": 90, "symmetry": "B2 (∥ b)", "relative_intensity": 2, "raman_active": true, "kinetic_energy": "F 57%, Te 43%"}, {"frequency_cm-1": 91, "symmetry": "B3 (∥ a)", "relative_intensity": 0, "raman_active": true, "kinetic_energy": "F 78%, Te 22%"}, {"frequency_cm-1": 109, "symmetry": "B3 (∥ a)", "relative_intensity": 0, "raman_active": true, "kinetic_energy": "F 91%"}, {"frequency_cm-1": 110, "symmetry": "B2 (∥ b)", "relative_intensity": 31, "raman_active": true, "kinetic_energy": "F 72%, Te 28%"}, {"frequency_cm-1": 113, "symmetry": "A", "relative_intensity": null, "raman_active": true, "kinetic_energy": "F 83%, Te 17%"}, {"frequency_cm-1": 113, "symmetry": "B1 (∥ c)", "relative_intensity": 4, "raman_active": true, "kinetic_energy": "F 90%"}, {"frequency_cm-1": 127, "symmetry": "A", "relative_intensity": null, "raman_active": true, "kinetic_energy": "F 93%"}, {"frequency_cm-1": 130, "symmetry": "B1 (∥ c)", "relative_intensity": 2, "raman_active": true, "kinetic_energy": "F 99%"}, {"frequency_cm-1": 134, "symmetry": "B2 (∥ b)", "relative_intensity": 53, "raman_active": true, "kinetic_energy": "F 92%"}, {"frequency_cm-1": 148, "symmetry": "A", "relative_intensity": null, "raman_active": true, "kinetic_energy": "F 66%, Te 34%"}, {"frequency_cm-1": 153, "symmetry": "B3 (∥ a)", "relative_intensity": 0, "raman_active": true, "kinetic_energy": "F 99%"}, {"frequency_cm-1": 164, "symmetry": "B1 (∥ c)", "relative_intensity": 0, "raman_active": true, "kinetic_energy": "F 93%"}, {"frequency_cm-1": 167, "symmetry": "B2 (∥ b)", "relative_intensity": 100, "raman_active": true, "kinetic_energy": "F 84%, Te 16%"}, {"frequency_cm-1": 168, "symmetry": "B3 (∥ a)", "relative_intensity": 2, "raman_active": true, "kinetic_energy": "F 92%"}, {"frequency_cm-1": 185, "symmetry": "B3 (∥ a)", "relative_intensity": 5, "raman_active": true, "kinetic_energy": "Te 52%, F 48%"}, {"frequency_cm-1": 191, "symmetry": "B1 (∥ c)", "relative_intensity": 0, "raman_active": true, "kinetic_energy": "F 54%, Te 46%"}, {"frequency_cm-1": 193, "symmetry": "A", "relative_intensity": null, "raman_active": true, "kinetic_energy": "F 99%"}, {"frequency_cm-1": 212, "symmetry": "B2 (∥ b)", "relative_intensity": 3, "raman_active": true, "kinetic_energy": "F 88%"}, {"frequency_cm-1": 224, "symmetry": "A", "relative_intensity": null, "raman_active": true, "kinetic_energy": "F 70%, Te 30%"}, {"frequency_cm-1": 225, "symmetry": "B2 (∥ b)", "relative_intensity": 65, "raman_active": true, "kinetic_energy": "F 83%, Te 17%"}, {"frequency_cm-1": 245, "symmetry": "A", "relative_intensity": null, "raman_active": true, "kinetic_energy": "F 84%, Te 16%"}, {"frequency_cm-1": 252, "symmetry": "B1 (∥ c)", "relative_intensity": 61, "raman_active": true, "kinetic_energy": "F 82%, Te 18%"}, {"frequency_cm-1": 255, "symmetry": "B2 (∥ b)", "relative_intensity": 13, "raman_active": true, "kinetic_energy": "F 85%"}, {"frequency_cm-1": 259, "symmetry": "B3 (∥ a)", "relative_intensity": 32, "raman_active": true, "kinetic_energy": "F 89%"}, {"frequency_cm-1": 264, "symmetry": "A", "relative_intensity": null, "raman_active": true, "kinetic_energy": "F 98%"}, {"frequency_cm-1": 277, "symmetry": "B2 (∥ b)", "relative_intensity": 6, "raman_active": true, "kinetic_energy": "F 91%"}, {"frequency_cm-1": 279, "symmetry": "B3 (∥ a)", "relative_intensity": 13, "raman_active": true, "kinetic_energy": "F 86%"}, {"frequency_cm-1": 293, "symmetry": "B1 (∥ c)", "relative_intensity": 11, "raman_active": true, "kinetic_energy": "F 85%, Te 15%"}, {"frequency_cm-1": 298, "symmetry": "B3 (∥ a)", "relative_intensity": 9, "raman_active": true, "kinetic_energy": "F 92%"}, {"frequency_cm-1": 299, "symmetry": "B1 (∥ c)", "relative_intensity": 0, "raman_active": true, "kinetic_energy": "F 98%"}, {"frequency_cm-1": 307, "symmetry": "A", "relative_intensity": null, "raman_active": true, "kinetic_energy": "F 90%"}, {"frequency_cm-1": 314, "symmetry": "B2 (∥ b)", "relative_intensity": 2, "raman_active": true, "kinetic_energy": "F 90%"}, {"frequency_cm-1": 321, "symmetry": "B1 (∥ c)", "relative_intensity": 10, "raman_active": true, "kinetic_energy": "F 93%"}, {"frequency_cm-1": 324, "symmetry": "B3 (∥ a)", "relative_intensity": 5, "raman_active": true, "kinetic_energy": "F 95%"}, {"frequency_cm-1": 362, "symmetry": "B2 (∥ b)", "relative_intensity": 21, "raman_active": true, "kinetic_energy": "F 99%"}, {"frequency_cm-1": 369, "symmetry": "A", "relative_intensity": null, "raman_active": true, "kinetic_energy": "F 99%"}, {"frequency_cm-1": 383, "symmetry": "B1 (∥ c)", "relative_intensity": 57, "raman_active": true, "kinetic_energy": "F 94%", "motion": "stretches Te–F"}, {"frequency_cm-1": 402, "symmetry": "B3 (∥ a)", "relative_intensity": 62, "raman_active": true, "kinetic_energy": "F 95%", "motion": "stretches Te–F"}, {"frequency_cm-1": 545, "symmetry": "A", "relative_intensity": null, "raman_active": true, "kinetic_energy": "F 90%", "motion": "stretches Te–F"}, {"frequency_cm-1": 546, "symmetry": "B2 (∥ b)", "relative_intensity": 52, "raman_active": true, "kinetic_energy": "F 91%", "motion": "stretches Te–F"}, {"frequency_cm-1": 546, "symmetry": "B1 (∥ c)", "relative_intensity": 9, "raman_active": true, "kinetic_energy": "F 91%", "motion": "stretches Te–F"}, {"frequency_cm-1": 557, "symmetry": "B3 (∥ a)", "relative_intensity": 79, "raman_active": true, "kinetic_energy": "F 88%", "motion": "stretches Te–F"}, {"frequency_cm-1": 596, "symmetry": "A", "relative_intensity": null, "raman_active": true, "kinetic_energy": "F 89%", "motion": "stretches Te–F"}, {"frequency_cm-1": 597, "symmetry": "B2 (∥ b)", "relative_intensity": 37, "raman_active": true, "kinetic_energy": "F 87%", "motion": "stretches Te–F"}, {"frequency_cm-1": 602, "symmetry": "B1 (∥ c)", "relative_intensity": 80, "raman_active": true, "kinetic_energy": "F 92%", "motion": "stretches Te–F"}, {"frequency_cm-1": 618, "symmetry": "B3 (∥ a)", "relative_intensity": 11, "raman_active": true, "kinetic_energy": "F 86%", "motion": "stretches Te–F"}, {"frequency_cm-1": 634, "symmetry": "A", "relative_intensity": null, "raman_active": true, "kinetic_energy": "F 88%", "motion": "stretches Te–F"}, {"frequency_cm-1": 638, "symmetry": "B1 (∥ c)", "relative_intensity": 22, "raman_active": true, "kinetic_energy": "F 88%", "motion": "stretches Te–F"}, {"frequency_cm-1": 663, "symmetry": "B2 (∥ b)", "relative_intensity": 12, "raman_active": true, "kinetic_energy": "F 87%", "motion": "stretches Te–F"}, {"frequency_cm-1": 672, "symmetry": "B3 (∥ a)", "relative_intensity": 8, "raman_active": true, "kinetic_energy": "F 86%", "motion": "stretches Te–F"}]}, "structure": {"cell": {"a": 4.894, "b": 6.444, "c": 8.974}, "sites": [["Te", "4a", 0.1484, -0.0064, 0.3707], ["F", "4a", 0.1214, 0.678, 0.252], ["F", "4a", 0.0099, 0.1161, 0.9391], ["F", "4a", 0.1641, 0.974, 0.6913], ["F", "4a", 0.2113, 0.745, 0.926]], "relaxed_in": "r²SCAN+rVV10", "starting_structure": "a measured one from the Crystallography Open Database"}, "ground_state": {"method": "r²SCAN+rVV10", "program": "dft", "energy_above_hull_meV_per_atom": 0, "magnetic_order": "none"}, "notes_on_the_results": {"notes": ["The Born charges, as means over directions and each element's atoms, are 4.49 for Te and −1.12 for F. A line's dipole needn't follow from the mean Born charges, since their principal values run from 3.47 to 5.38 for Te and from −3.29 to −0.46 for F.", "The remaining notes are on the crystal's structure and ground state.", "Its volume ends 12% smaller and its cell's a ends 9% shorter than in the measured structure from which it began. The calculation leaves out thermal and zero-point expansion."]}, "run_times": {"this_property": ["r²SCAN+rVV10 finite-difference Γ-point phonons with their ground state (20 atoms, 36 k-points): 4.7 min on 4 vCPUs (AMD EPYC).", "r²SCAN DFPT permittivity and Born charges with their ground state (20 atoms, 36 k-points, further k-points of its own for the field's response): 47 s on 4 vCPUs (Intel Xeon 6975P-C).", "Together these used 22 vCPU-minutes."]}}